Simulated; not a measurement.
{"formula": "ZnInGaSeS3", "space_group": "P1", "property": "Bader charges", "method": {"name": "r²SCAN, with Bader's analysis of the density", "program": "our DFT code", "known_error": "In our tests on over 100 crystals, our DFT code's and VASP's mean charges of an element differed by 0.01 e in the median, and by about 0.3 e at most, in perchlorates, where our DFT code's match a calculation with all the electrons."}, "notes": ["A Bader charge is not an oxidation state: in a salt it's usually smaller, and in an alloy it also counts how the atoms share the space.", "Our own script averages the atoms' charges, and gives any maximum of the density on a bond between two like atoms of a non-metal or metalloid to those atoms.", "The remaining notes are on the crystal's structure and ground state.", "The gap in r²SCAN is typically 20 to 30% too narrow, by our tests."], "structure": {"cell": {"a": 5.581, "b": 5.582, "c": 6.551, "alpha": 114.32, "beta": 114.32, "gamma": 90.82}, "sites": [["Zn", "1a", 0, 0, 0], ["In", "1a", 0.4949, 0.5093, 0.0043], ["Ga", "1a", 0.2546, 0.7648, 0.5099], ["Se", "1a", 0.8902, 0.3761, 0.2872], ["S", "1a", 0.1104, 0.1101, 0.7368], ["S", "1a", 0.367, 0.8976, 0.2684], ["S", "1a", 0.6203, 0.6408, 0.7368]], "relaxed_in": "r²SCAN", "starting_structure": "a calculated one from the Open Quantum Materials Database"}, "values": {"mean_charges_e": {"Zn": 0.93, "In": 1.3, "Ga": 1.26, "Se": -0.75, "S": -0.91}, "mean_basin_volumes_Å3": {"Zn": 13.8, "In": 19.2, "Ga": 13.0, "Se": 32.0, "S": 29.1}}, "ground_state": {"method": "r²SCAN", "program": "our DFT code", "energy_above_hull_meV_per_atom": 12, "magnetic_order": "none"}, "run_times": {"this_property": ["Our DFT code, r²SCAN single point with Bader charges (7 atoms, 294 k-points): 16 s on 16 vCPUs (AMD EPYC)."]}}